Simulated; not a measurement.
{"formula": "UH2I2", "space_group": "P-3m1", "property": "refractive index and optical absorption", "method": {"name": "r²SCAN+rVV10 by independent particles, moved to HSE06's gap, without excitons, local fields, phonons or spin–orbit coupling", "program": "dft", "known_error": "We have no test on magnets, and in our tests on 54 other crystals with direct gaps over 1.2 eV, it missed the refractive index measured below the gap by 3% on average."}, "notes": ["Spin–orbit coupling, which is left out, splits a partly filled f shell, and may change the gap and this spectrum markedly.", "The onsets share the error of HSE06's gap. We have no test on such magnets, and in our tests on four magnetic dioxides of actinides HSE06 missed the measured gap by 0.3 eV on average.", "The remaining notes are on the crystal's structure and ground state.", "A partly filled 5f shell has several states in r²SCAN, and a calculation can end in one that is up to 0.1 eV per atom above the lowest, with another gap and another ranking of the magnetic orders. An order of the 5f electrons can distort a crystal far more here than it really does: in our tests it strained a cubic one by 3.5%.", "The ground state's moments on uranium are the spins alone, without the orbital moments that spin–orbit coupling brings. The real moments on uranium, and their order, may be quite different, or they may vanish.", "r²SCAN puts the filled 5f levels of uranium too high and the empty ones too low, so the real gap may be much wider than r²SCAN's, as it was by 1.5 to 2 eV in our tests of three dioxides.", "With spin–orbit coupling a gap in r²SCAN+rVV10 is usually too narrow, so it needn't be nearer the real one than the gap without.", "r²SCAN+rVV10 can choose the wrong magnetic order, or give one to a crystal that really has none."], "caution": "Some of these results are doubtful; see the notes after them.", "structure": {"cell": {"a": 3.842, "c": 8.241}, "sites": [["U", "1a", 0, 0, 0], ["H", "2d", "1/3", "2/3", 0.0466], ["I", "2d", "1/3", "2/3", 0.7142]], "relaxed_in": "r²SCAN+rVV10", "starting_structure": "a calculated one from the Alexandria database"}, "values": {"refractive_index_at_long_wavelengths": 2.45, "electronic_permittivity": 6.02, "refractive_index_at_589_nm": 2.58, "birefringence_at_long_wavelengths": 0.019, "birefringence_at_589_nm": 0.022, "abbe_number": null, "onset_of_direct_absorption_at_1_per_μm_eV": 2.66, "onset_above_band_gap_eV": 0.14, "onset_of_direct_absorption_at_10_per_μm_eV": 3.71, "direct_absorption_at_589_nm_per_μm": 0, "efficiency_of_an_ideal_solar_cell_0.5_μm_thick_by_direct_absorption_percent": 6.2}, "ground_state": {"method": "r²SCAN+rVV10", "program": "dft", "energy_above_hull_meV_per_atom": 22, "magnetic_order": "antiferromagnetic"}, "notes_on_the_results": {"notes": ["Every transition is moved up by 1.76 eV, which makes the least direct gap 2.61 eV, as in HSE06. The band gap in HSE06 is 2.52 eV, and without phonons nothing is absorbed between the two.", "The transition across r²SCAN+rVV10's least direct gap is forbidden or nearly so: its Kane energy 2|p|²/m is under 0.01 eV. No transition at that point up to 3.0 eV higher has a mean Kane energy of 1 eV.", "Some polarisation reaches 1 per μm at 2.65 eV, and at 2.76 eV all of them do, a spread of 0.11 eV. By axis, it is first reached at 2.74 eV across c and 2.65 eV along c.", "Up to 10 eV, the mean ε₂, smoothed by 0.1 eV, has peaks of 0.42 at 2.7 eV, 4.1 at 4.0 eV, 6.2 at 5.3 eV and 10 at 7.7 eV.", "The mean index rises by 0.1319 from 656 to 486 nm, for an Abbe number of 12.0, which doesn't count, since the crystal absorbs at or near those wavelengths.", "Sunlight (AM1.5G) offers 6.0 mA/cm² above the band gap of 2.52 eV, of which a film 500 nm thick on a mirror, with no reflection at its front, absorbs 3.1 by direct transitions. With only the radiative loss of a perfect absorber with that gap, a film's efficiency would be 6.2%. That is as uncertain as the absorption near the edge.", "The shift exceeds the gap that it corrects, so the strength of the absorption near the edge is uncertain. Where that absorption is strong, the index is uncertain too, even at long wavelengths. In a magnet one shift for all transitions is crude, and those within an ion's own shell, which colour many such crystals, are missing. Local fields would lower the index and the absorption most for light polarised perpendicular to its layers. In our tests on four layered semiconductors, that index less the one within the layers was 0.2 to 0.6 too high, so a large birefringence may be half the real one, and a small one many times too small or of the wrong sign. With uranium, spin–orbit coupling could lower the edge by anything from almost nothing to about 1.2 eV, and no value from this spectrum is corrected for that. If p, d or f levels of uranium and I form a band edge, spin–orbit coupling mixes them, which can brighten a weak or forbidden transition, though not one that parity forbids, and can shrink the spread between polarisations. r²SCAN+rVV10 misplaces the f levels of uranium, so the transitions from or to them are unreliable.", "The order of its spins splits polarisations that the given structure makes alike, so the spread of the onsets is unsure, and the birefringence may owe something to that order.", "The remaining notes are on the crystal's structure and ground state.", "The crystal's relaxation began in space group R-3m with 5 atoms in the primitive cell, and didn't keep that symmetry."]}, "run_times": {"this_property": ["HSE06 single point with band energies, 2 runs (10 atoms, 36 k-points, bands at 8 k-points, spin-polarised): 3.9 to 4.9 min each on 16 vCPUs.", "PBEsol+U single point, 2 runs (10 atoms, 18 k-points, spin-polarised): 6 to 34 s each on 4 vCPUs (AMD EPYC).", "PBEsol+U search for the lowest filling of the orbitals (10 atoms, 18 k-points, spin-polarised, light settings): 53 s on 4 vCPUs (Intel Xeon 6975P-C).", "r²SCAN+rVV10 single point with independent-particle optics, 2 runs (10 atoms, 168 k-points, spin-polarised): 25 s (1 k-point for the optics, 39 empty bands) and 8.2 min (65 empty bands, k·p interpolation between the k-points) on 16 vCPUs.", "Together these used 4.8 vCPU-hours."]}}